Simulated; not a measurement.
{"material": "amorphous La₀.₇Ga₀.₃O₁.₅ on GaN", "family": "amorphous insulators on GaN and silicon carbide", "design": {"channel": "GaN", "host": "La", "guest": "Ga", "share": 0.3, "nitrogen": 0}, "what": "one periodic stack of amorphous La₀.₇Ga₀.₃O₁.₅ and GaN(0001), with two interfaces", "formula": "Ga132La28H18N120O69", "method": "Quenched from the melt with the learned potential PET-MAD, and partly relaxed in r²SCAN with the channel's inner planes held. The barriers use this stack's line-up, HSE06 edges for the channel, and dielectric-dependent PBE0 edges for the vibrating glass. The channel is two mirrored halves, whose backs are capped with hydrogen and face each other across a gap.", "check_against_measurements": {"summary": "Barriers for holes were compared with 18 photoemission values from three groups, mostly of simple oxides on GaN. A change of insulator within one group's values was 0.63 eV off, against 1.03 eV for predicting no change, but among the metal oxides alone it was hardly better than predicting no change. Barriers for electrons failed the same check (1.6 eV off, no better than no change), and oxynitrides, the interface's own dipole and the other properties are unchecked.", "properties": {"barrier for holes": {"bar": "missed, with an error in a change of 0.63 eV, where 0.5 was allowed and predicting no change gives 1.03", "least_change_taken_as_resolved": "0.65 eV"}}, "failed": {"barrier for electrons": "an error in a change of 1.63 eV, against a bar of 0.50 and 1.60 for predicting no change"}}, "known_limit": "Against 12 measured cases on GaN and SiC, ten of this method's conduction edges were within about 0.8 eV, as often high as low. MgO's was about 3 eV too low, and that of an oxide of Al and Ti 1.5 eV too high. So a change in the barrier for electrons between insulators was no better than predicting none.", "caveats": ["By our own rule, a cell is partly crystallised if its cations' strongest Bragg peak is over half a perfect crystal's. Glassy ones have 0.15 to 0.4 of it, and some lie between.", "The hybrid's gaps of these glasses can miss those of real films by about 2 eV either way. Silica's is 9.9 eV against a measured 8.9 (Afanas'ev and Stesmans, 2000), and MgO's barriers on GaN are 2.3 eV for holes and 0.1 for electrons, against a measured 1.2 and 2.8 (Supardan and colleagues, 2019)."], "against_photoemission": "This very pair wasn't compared. In the check's La₂O₃ on GaN, the barrier for holes is 0.97 eV below one group's measured value. This design may miss by another amount.", "quench_ps": 13.8, "partly_crystallised": false, "strongest_bragg_peak_of_the_cations": 0.253, "barriers_ev": {"electrons": 1.293, "holes": 0.858}, "r2scan_gap_at_one_k_point_ev": 2.368, "largest_force_left_ev_angstrom": 0.123, "structure_from_learned_potential": {"lattice_angstrom": [[9.567, 5.524, 0.0], [-9.567, 5.524, 0.0], [0.0, 0.0, 46.73]], "sites_fractional": [["Ga", 0.9977, 0.4963, 0.6003], ["Ga", 0.1724, 0.8349, 0.6007], ["Ga", 0.0019, 0.9978, 0.5901], ["Ga", 0.1642, 0.3297, 0.5973], ["Ga", 0.3247, 0.6587, 0.6023], ["Ga", 0.3351, 0.1627, 0.6006], ["Ga", 0.4971, 0.4965, 0.5996], ["Ga", 0.6618, 0.8272, 0.6009], ["Ga", 0.4989, 0.9948, 0.6023], ["Ga", 0.6676, 0.3253, 0.5991], ["Ga", 0.8309, 0.6621, 0.6013], ["Ga", 0.8364, 0.1655, 0.6022], ["N", 0.164, 0.6651, 0.5868], ["N", 0.3363, 0.9997, 0.5866], ["N", 0.1698, 0.164, 0.5849], ["N", 0.3318, 0.4977, 0.5862], ["N", 0.495, 0.8262, 0.5877], ["N", 0.5001, 0.3302, 0.5867], ["N", 0.6656, 0.6632, 0.5871], ["N", 0.832, 0.9959, 0.5869], ["N", 0.6679, 0.1577, 0.5867], ["N", 0.8318, 0.498, 0.5865], ["N", 0.9998, 0.8283, 0.5868], ["N", 0.9974, 0.3298, 0.586], ["Ga", 0.1668, 0.6661, 0.5452], ["Ga", 0.3345, 0.0002, 0.545], ["Ga", 0.1699, 0.1688, 0.543], ["Ga", 0.334, 0.5013, 0.5446], ["Ga", 0.4985, 0.8324, 0.5457], ["Ga", 0.5003, 0.3331, 0.5449], ["Ga", 0.6666, 0.6662, 0.5451], ["Ga", 0.8302, 0.9999, 0.544], ["Ga", 0.6663, 0.1648, 0.5452], ["Ga", 0.8332, 0.4996, 0.5449], ["Ga", 0.0001, 0.8295, 0.5439], ["Ga", 0.9987, 0.3329, 0.5446], ["N", 0.0, 0.5, 0.5311], ["N", 0.1667, 0.8333, 0.5311], ["N", 0.0, 0.0, 0.5311], ["N", 0.1667, 0.3333, 0.5311], ["N", 0.3333, 0.6667, 0.5311], ["N", 0.3333, 0.1667, 0.5311], ["N", 0.5, 0.5, 0.5311], ["N", 0.6667, 0.8333, 0.5311], ["N", 0.5, 0.0, 0.5311], ["N", 0.6667, 0.3333, 0.5311], ["N", 0.8333, 0.6667, 0.5311], ["N", 0.8333, 0.1667, 0.5311], ["Ga", 0.0, 0.5, 0.4893], ["Ga", 0.1667, 0.8333, 0.4893], ["Ga", 0.0, 0.0, 0.4893], ["Ga", 0.1667, 0.3333, 0.4893], ["Ga", 0.3333, 0.6667, 0.4893], ["Ga", 0.3333, 0.1667, 0.4893], ["Ga", 0.5, 0.5, 0.4893], ["Ga", 0.6667, 0.8333, 0.4893], ["Ga", 0.5, 0.0, 0.4893], ["Ga", 0.6667, 0.3333, 0.4893], ["Ga", 0.8333, 0.6667, 0.4893], ["Ga", 0.8333, 0.1667, 0.4893], ["N", 0.1667, 0.6667, 0.4756], ["N", 0.3333, 1.0, 0.4756], ["N", 0.1667, 0.1667, 0.4756], ["N", 0.3333, 0.5, 0.4756], ["N", 0.5, 0.8333, 0.4756], ["N", 0.5, 0.3333, 0.4756], ["N", 0.6667, 0.6667, 0.4756], ["N", 0.8333, 1.0, 0.4756], ["N", 0.6667, 0.1667, 0.4756], ["N", 0.8333, 0.5, 0.4756], ["N", 0.0, 0.8333, 0.4756], ["N", 1.0, 0.3333, 0.4756], ["Ga", 0.1667, 0.6667, 0.4337], ["Ga", 0.3333, 1.0, 0.4337], ["Ga", 0.1667, 0.1667, 0.4337], ["Ga", 0.3333, 0.5, 0.4337], ["Ga", 0.5, 0.8333, 0.4337], ["Ga", 0.5, 0.3333, 0.4337], ["Ga", 0.6667, 0.6667, 0.4337], ["Ga", 0.8333, 1.0, 0.4337], ["Ga", 0.6667, 0.1667, 0.4337], ["Ga", 0.8333, 0.5, 0.4337], ["Ga", 0.0, 0.8333, 0.4337], ["Ga", 1.0, 0.3333, 0.4337], ["N", 0.0, 0.5, 0.42], ["N", 0.1667, 0.8333, 0.42], ["N", 0.0, 0.0, 0.42], ["N", 0.1667, 0.3333, 0.42], ["N", 0.3333, 0.6667, 0.42], ["N", 0.3333, 0.1667, 0.42], ["N", 0.5, 0.5, 0.42], ["N", 0.6667, 0.8333, 0.42], ["N", 0.5, 0.0, 0.42], ["N", 0.6667, 0.3333, 0.42], ["N", 0.8333, 0.6667, 0.42], ["N", 0.8333, 0.1667, 0.42], ["Ga", 0.0, 0.5, 0.3781], ["Ga", 0.1667, 0.8333, 0.3781], ["Ga", 0.0, 0.0, 0.3781], ["Ga", 0.1667, 0.3333, 0.3781], ["Ga", 0.3333, 0.6667, 0.3781], ["Ga", 0.3333, 0.1667, 0.3781], ["Ga", 0.5, 0.5, 0.3781], ["Ga", 0.6667, 0.8333, 0.3781], ["Ga", 0.5, 0.0, 0.3781], ["Ga", 0.6667, 0.3333, 0.3781], ["Ga", 0.8333, 0.6667, 0.3781], ["Ga", 0.8333, 0.1667, 0.3781], ["N", 0.1667, 0.6667, 0.3644], ["N", 0.3333, 1.0, 0.3644], ["N", 0.1667, 0.1667, 0.3644], ["N", 0.3333, 0.5, 0.3644], ["N", 0.5, 0.8333, 0.3644], ["N", 0.5, 0.3333, 0.3644], ["N", 0.6667, 0.6667, 0.3644], ["N", 0.8333, 1.0, 0.3644], ["N", 0.6667, 0.1667, 0.3644], ["N", 0.8333, 0.5, 0.3644], ["N", 0.0, 0.8333, 0.3644], ["N", 1.0, 0.3333, 0.3644], ["H", 0.3333, 1.0, 0.3426], ["H", 0.1667, 0.1667, 0.3426], ["H", 0.3333, 0.5, 0.3426], ["H", 0.5, 0.8333, 0.3426], ["H", 0.6667, 0.6667, 0.3426], ["H", 0.6667, 0.1667, 0.3426], ["H", 0.8333, 0.5, 0.3426], ["H", 0.0, 0.8333, 0.3426], ["H", 1.0, 0.3333, 0.3426], ["Ga", 0.9965, 0.499, 0.0022], ["Ga", 0.1645, 0.8347, 0.0014], ["Ga", 0.0022, 0.0017, 0.9996], ["Ga", 0.1685, 0.3369, 0.9966], ["Ga", 0.3318, 0.6703, 0.0035], ["Ga", 0.3405, 0.1689, 0.9979], ["Ga", 0.502, 0.4996, 0.9989], ["Ga", 0.6618, 0.8315, 0.9985], ["Ga", 0.4984, 0.998, 0.0098], ["Ga", 0.6673, 0.3416, 0.0023], ["Ga", 0.8354, 0.6751, 0.0003], ["Ga", 0.8319, 0.1643, 0.9967], ["N", 0.1635, 0.6682, 0.0153], ["N", 0.3315, 0.9997, 0.0144], ["N", 0.1713, 0.1703, 0.0118], ["N", 0.3338, 0.5014, 0.0128], ["N", 0.5012, 0.8335, 0.0161], ["N", 0.498, 0.3343, 0.0145], ["N", 0.6654, 0.6683, 0.0135], ["N", 0.8319, 0.9994, 0.012], ["N", 0.6671, 0.1685, 0.0131], ["N", 0.8339, 0.5068, 0.0147], ["N", 0.0018, 0.8376, 0.0147], ["N", 0.9976, 0.3293, 0.0125], ["Ga", 0.1659, 0.6669, 0.0565], ["Ga", 0.3307, 0.0004, 0.0568], ["Ga", 0.1675, 0.1677, 0.0543], ["Ga", 0.3332, 0.4985, 0.055], ["Ga", 0.5009, 0.8313, 0.0576], ["Ga", 0.4989, 0.3335, 0.0557], ["Ga", 0.6663, 0.6666, 0.0552], ["Ga", 0.8332, 0.9999, 0.0545], ["Ga", 0.67, 0.1694, 0.0563], ["Ga", 0.834, 0.502, 0.0561], ["Ga", 0.9996, 0.8338, 0.056], ["Ga", 0.0004, 0.332, 0.0547], ["N", 0.0, 0.5, 0.0693], ["N", 0.1667, 0.8333, 0.0693], ["N", 0.0, 0.0, 0.0693], ["N", 0.1667, 0.3333, 0.0693], ["N", 0.3333, 0.6667, 0.0693], ["N", 0.3333, 0.1667, 0.0693], ["N", 0.5, 0.5, 0.0693], ["N", 0.6667, 0.8333, 0.0693], ["N", 0.5, 0.0, 0.0693], ["N", 0.6667, 0.3333, 0.0693], ["N", 0.8333, 0.6667, 0.0693], ["N", 0.8333, 0.1667, 0.0693], ["Ga", 0.0, 0.5, 0.1112], ["Ga", 0.1667, 0.8333, 0.1112], ["Ga", 0.0, 0.0, 0.1112], ["Ga", 0.1667, 0.3333, 0.1112], ["Ga", 0.3333, 0.6667, 0.1112], ["Ga", 0.3333, 0.1667, 0.1112], ["Ga", 0.5, 0.5, 0.1112], ["Ga", 0.6667, 0.8333, 0.1112], ["Ga", 0.5, 0.0, 0.1112], ["Ga", 0.6667, 0.3333, 0.1112], ["Ga", 0.8333, 0.6667, 0.1112], ["Ga", 0.8333, 0.1667, 0.1112], ["N", 0.1667, 0.6667, 0.1249], ["N", 0.3333, 1.0, 0.1249], ["N", 0.1667, 0.1667, 0.1249], ["N", 0.3333, 0.5, 0.1249], ["N", 0.5, 0.8333, 0.1249], ["N", 0.5, 0.3333, 0.1249], ["N", 0.6667, 0.6667, 0.1249], ["N", 0.8333, 1.0, 0.1249], ["N", 0.6667, 0.1667, 0.1249], ["N", 0.8333, 0.5, 0.1249], ["N", 0.0, 0.8333, 0.1249], ["N", 1.0, 0.3333, 0.1249], ["Ga", 0.1667, 0.6667, 0.1667], ["Ga", 0.3333, 1.0, 0.1667], ["Ga", 0.1667, 0.1667, 0.1667], ["Ga", 0.3333, 0.5, 0.1667], ["Ga", 0.5, 0.8333, 0.1667], ["Ga", 0.5, 0.3333, 0.1667], ["Ga", 0.6667, 0.6667, 0.1667], ["Ga", 0.8333, 1.0, 0.1667], ["Ga", 0.6667, 0.1667, 0.1667], ["Ga", 0.8333, 0.5, 0.1667], ["Ga", 0.0, 0.8333, 0.1667], ["Ga", 1.0, 0.3333, 0.1667], ["N", 0.0, 0.5, 0.1804], ["N", 0.1667, 0.8333, 0.1804], ["N", 0.0, 0.0, 0.1804], ["N", 0.1667, 0.3333, 0.1804], ["N", 0.3333, 0.6667, 0.1804], ["N", 0.3333, 0.1667, 0.1804], ["N", 0.5, 0.5, 0.1804], ["N", 0.6667, 0.8333, 0.1804], ["N", 0.5, 0.0, 0.1804], ["N", 0.6667, 0.3333, 0.1804], ["N", 0.8333, 0.6667, 0.1804], ["N", 0.8333, 0.1667, 0.1804], ["Ga", 0.0, 0.5, 0.2223], ["Ga", 0.1667, 0.8333, 0.2223], ["Ga", 0.0, 0.0, 0.2223], ["Ga", 0.1667, 0.3333, 0.2223], ["Ga", 0.3333, 0.6667, 0.2223], ["Ga", 0.3333, 0.1667, 0.2223], ["Ga", 0.5, 0.5, 0.2223], ["Ga", 0.6667, 0.8333, 0.2223], ["Ga", 0.5, 0.0, 0.2223], ["Ga", 0.6667, 0.3333, 0.2223], ["Ga", 0.8333, 0.6667, 0.2223], ["Ga", 0.8333, 0.1667, 0.2223], ["N", 0.1667, 0.6667, 0.236], ["N", 0.3333, 1.0, 0.236], ["N", 0.1667, 0.1667, 0.236], ["N", 0.3333, 0.5, 0.236], ["N", 0.5, 0.8333, 0.236], ["N", 0.5, 0.3333, 0.236], ["N", 0.6667, 0.6667, 0.236], ["N", 0.8333, 1.0, 0.236], ["N", 0.6667, 0.1667, 0.236], ["N", 0.8333, 0.5, 0.236], ["N", 0.0, 0.8333, 0.236], ["N", 1.0, 0.3333, 0.236], ["H", 0.3333, 1.0, 0.2578], ["H", 0.1667, 0.1667, 0.2578], ["H", 0.3333, 0.5, 0.2578], ["H", 0.5, 0.8333, 0.2578], ["H", 0.6667, 0.6667, 0.2578], ["H", 0.6667, 0.1667, 0.2578], ["H", 0.8333, 0.5, 0.2578], ["H", 0.0, 0.8333, 0.2578], ["H", 1.0, 0.3333, 0.2578], ["O", 0.1554, 0.8268, 0.9607], ["O", 0.6838, 0.9587, 0.884], ["La", 0.8872, 0.1398, 0.8607], ["Ga", 0.8583, 0.0592, 0.724], ["La", 0.3183, 0.0126, 0.6778], ["La", 0.6743, 0.1433, 0.67], ["O", 0.1413, 0.2832, 0.8397], ["O", 0.7383, 0.9017, 0.7008], ["Ga", 0.0979, 0.197, 0.8036], ["Ga", 0.4236, 0.8254, 0.8004], ["La", 0.1897, 0.2244, 0.7303], ["O", 0.6727, 0.3064, 0.6376], ["O", 0.7169, 0.1949, 0.8417], ["O", 0.9736, 0.6682, 0.9156], ["O", 0.1599, 0.3005, 0.6358], ["O", 0.4082, 0.7294, 0.8641], ["O", 0.4852, 0.1472, 0.8981], ["O", 0.5177, 0.2235, 0.6881], ["O", 0.6746, 0.352, 0.9636], ["La", 0.8938, 0.765, 0.7296], ["La", 0.4766, 0.9712, 0.8654], ["O", 0.3423, 0.3302, 0.8936], ["O", 0.2875, 0.3495, 0.6895], ["Ga", 0.9072, 0.5608, 0.7876], ["Ga", 0.5525, 0.5821, 0.7369], ["Ga", 0.3199, 0.3242, 0.6528], ["O", 0.6709, 0.5526, 0.7128], ["O", 0.1756, 0.3433, 0.9569], ["O", 0.8149, 0.4221, 0.7573], ["O", 0.806, 0.1516, 0.9571], ["O", 0.6483, 0.6969, 0.9101], ["O", 0.0465, 0.6618, 0.856], ["La", 0.8237, 0.4332, 0.8614], ["La", 0.0778, 0.9027, 0.8576], ["Ga", 0.0095, 0.8276, 0.9398], ["O", 0.4919, 0.9858, 0.6415], ["O", 0.047, 0.5232, 0.7975], ["O", 0.9595, 0.0088, 0.7482], ["La", 0.0261, 0.676, 0.666], ["Ga", 0.1624, 0.6684, 0.9502], ["O", 0.6212, 0.827, 0.9604], ["O", 0.845, 0.7122, 0.9611], ["O", 0.4394, 0.4988, 0.8381], ["O", 0.9588, 0.7435, 0.7784], ["O", 0.5129, 0.1836, 0.7814], ["La", 0.0595, 0.3658, 0.6711], ["La", 0.7208, 0.5252, 0.9299], ["O", 0.9987, 0.3858, 0.8712], ["O", 0.6134, 0.9338, 0.7938], ["La", 0.5208, 0.3909, 0.8052], ["O", 0.1868, 0.3213, 0.7752], ["O", 0.351, 0.6377, 0.8021], ["O", 0.9059, 0.1257, 0.8062], ["La", 0.2133, 0.5517, 0.7612], ["La", 0.479, 0.7471, 0.6701], ["O", 0.3407, 0.8226, 0.7637], ["La", 0.1994, 0.1685, 0.9314], ["O", 0.3007, 0.6352, 0.6414], ["O", 0.3442, 0.9089, 0.8212], ["O", 0.3227, 0.1674, 0.6403], ["La", 0.1999, 0.5589, 0.8416], ["La", 0.8039, 0.943, 0.9282], ["La", 0.8931, 0.9559, 0.6614], ["O", 0.4713, 0.4116, 0.7557], ["Ga", 0.9224, 0.4534, 0.7244], ["O", 0.986, 0.1512, 0.6953], ["O", 0.1802, 0.8551, 0.6396], ["O", 0.4816, 0.4821, 0.6397], ["La", 0.551, 0.8763, 0.74], ["La", 0.7382, 0.1927, 0.7924], ["O", 0.0665, 0.4127, 0.7236], ["O", 0.7543, 0.4728, 0.8123], ["O", 0.0222, 0.8808, 0.6879], ["O", 0.0131, 0.6448, 0.7174], ["La", 0.5663, 0.2843, 0.7348], ["O", 0.6802, 0.7356, 0.7585], ["O", 0.5145, 0.5021, 0.9596], ["O", 0.3679, 0.152, 0.9597], ["O", 0.9955, 0.4889, 0.6392], ["O", 0.6718, 0.8311, 0.6402], ["O", 0.1136, 0.0364, 0.8071], ["O", 0.0121, 0.9928, 0.9601], ["La", 0.8413, 0.8879, 0.7943], ["O", 0.4646, 0.9239, 0.6974], ["O", 0.8585, 0.1544, 0.6414], ["O", 0.7417, 0.1161, 0.7396], ["O", 0.8361, 0.6673, 0.6412], ["Ga", 0.4863, 0.2918, 0.8809], ["O", 0.0071, 0.5134, 0.9632], ["La", 0.5923, 0.1545, 0.9405], ["La", 0.9834, 0.3533, 0.9254], ["Ga", 0.3097, 0.336, 0.855], ["O", 0.2494, 0.8889, 0.8845], ["O", 0.7691, 0.334, 0.9109], ["La", 0.6111, 0.7104, 0.8637], ["O", 0.1948, 0.613, 0.9142], ["O", 0.4296, 0.6377, 0.7238], ["O", 0.8182, 0.377, 0.6919], ["O", 0.0282, 0.9343, 0.9064], ["O", 0.9822, 0.1587, 0.9067], ["O", 0.6392, 0.4659, 0.8779], ["O", 0.3068, 0.0981, 0.7339], ["Ga", 0.1257, 0.7059, 0.8927], ["La", 0.6548, 0.4597, 0.6661], ["O", 0.8487, 0.8554, 0.8436], ["La", 0.2703, 0.9848, 0.7792], ["La", 0.4364, 0.6208, 0.935], ["O", 0.3933, 0.2272, 0.8447], ["O", 0.3313, 0.7084, 0.9652]]}, "structure_after_r2scan": {"lattice_angstrom": [[9.567, 5.524, 0.0], [-9.567, 5.524, 0.0], [0.0, 0.0, 46.73]], "sites_fractional": [["Ga", 0.9985, 0.4994, 0.6004], ["Ga", 0.1754, 0.8368, 0.6017], ["Ga", 0.0033, 0.9986, 0.5903], ["Ga", 0.1638, 0.3296, 0.5975], ["Ga", 0.3249, 0.6578, 0.6028], ["Ga", 0.3362, 0.1637, 0.6009], ["Ga", 0.4973, 0.4969, 0.5993], ["Ga", 0.6632, 0.8275, 0.6011], ["Ga", 0.5018, 0.9957, 0.6027], ["Ga", 0.6676, 0.3272, 0.5994], ["Ga", 0.8315, 0.6634, 0.6011], ["Ga", 0.8364, 0.1681, 0.6022], ["N", 0.1663, 0.6673, 0.5869], ["N", 0.3386, 0.0009, 0.587], ["N", 0.1709, 0.1649, 0.5848], ["N", 0.3312, 0.4973, 0.5861], ["N", 0.4957, 0.8257, 0.5878], ["N", 0.5001, 0.3305, 0.5864], ["N", 0.6661, 0.6637, 0.5867], ["N", 0.8334, 0.9977, 0.587], ["N", 0.6685, 0.16, 0.5867], ["N", 0.8322, 0.4991, 0.5863], ["N", 0.0022, 0.8296, 0.5869], ["N", 0.9983, 0.3322, 0.5861], ["Ga", 0.1673, 0.6667, 0.5455], ["Ga", 0.3348, 0.0003, 0.5454], ["Ga", 0.1701, 0.169, 0.5432], ["Ga", 0.3338, 0.5013, 0.5448], ["Ga", 0.4983, 0.8322, 0.546], ["Ga", 0.5003, 0.3331, 0.545], ["Ga", 0.6666, 0.6663, 0.5451], ["Ga", 0.8302, 0.0001, 0.5444], ["Ga", 0.6663, 0.1651, 0.5454], ["Ga", 0.8332, 0.4996, 0.545], ["Ga", 0.0005, 0.8294, 0.5442], ["Ga", 0.9989, 0.3334, 0.5448], ["N", 0.0, 0.5, 0.5311], ["N", 0.1667, 0.8333, 0.5311], ["N", 0.0, 0.0, 0.5311], ["N", 0.1667, 0.3333, 0.5311], ["N", 0.3333, 0.6667, 0.5311], ["N", 0.3333, 0.1667, 0.5311], ["N", 0.5, 0.5, 0.5311], ["N", 0.6667, 0.8333, 0.5311], ["N", 0.5, 0.0, 0.5311], ["N", 0.6667, 0.3333, 0.5311], ["N", 0.8333, 0.6667, 0.5311], ["N", 0.8333, 0.1667, 0.5311], ["Ga", 0.0, 0.5, 0.4893], ["Ga", 0.1667, 0.8333, 0.4893], ["Ga", 0.0, 0.0, 0.4893], ["Ga", 0.1667, 0.3333, 0.4893], ["Ga", 0.3333, 0.6667, 0.4893], ["Ga", 0.3333, 0.1667, 0.4893], ["Ga", 0.5, 0.5, 0.4893], ["Ga", 0.6667, 0.8333, 0.4893], ["Ga", 0.5, 0.0, 0.4893], ["Ga", 0.6667, 0.3333, 0.4893], ["Ga", 0.8333, 0.6667, 0.4893], ["Ga", 0.8333, 0.1667, 0.4893], ["N", 0.1667, 0.6667, 0.4756], ["N", 0.3333, 1.0, 0.4756], ["N", 0.1667, 0.1667, 0.4756], ["N", 0.3333, 0.5, 0.4756], ["N", 0.5, 0.8333, 0.4756], ["N", 0.5, 0.3333, 0.4756], ["N", 0.6667, 0.6667, 0.4756], ["N", 0.8333, 1.0, 0.4756], ["N", 0.6667, 0.1667, 0.4756], ["N", 0.8333, 0.5, 0.4756], ["N", 0.0, 0.8333, 0.4756], ["N", 1.0, 0.3333, 0.4756], ["Ga", 0.1667, 0.6667, 0.4337], ["Ga", 0.3333, 1.0, 0.4337], ["Ga", 0.1667, 0.1667, 0.4337], ["Ga", 0.3333, 0.5, 0.4337], ["Ga", 0.5, 0.8333, 0.4337], ["Ga", 0.5, 0.3333, 0.4337], ["Ga", 0.6667, 0.6667, 0.4337], ["Ga", 0.8333, 1.0, 0.4337], ["Ga", 0.6667, 0.1667, 0.4337], ["Ga", 0.8333, 0.5, 0.4337], ["Ga", 0.0, 0.8333, 0.4337], ["Ga", 1.0, 0.3333, 0.4337], ["N", 0.0, 0.5, 0.42], ["N", 0.1667, 0.8333, 0.42], ["N", 0.0, 0.0, 0.42], ["N", 0.1667, 0.3333, 0.42], ["N", 0.3333, 0.6667, 0.42], ["N", 0.3333, 0.1667, 0.42], ["N", 0.5, 0.5, 0.42], ["N", 0.6667, 0.8333, 0.42], ["N", 0.5, 0.0, 0.42], ["N", 0.6667, 0.3333, 0.42], ["N", 0.8333, 0.6667, 0.42], ["N", 0.8333, 0.1667, 0.42], ["Ga", 0.0, 0.5, 0.3781], ["Ga", 0.1667, 0.8333, 0.3781], ["Ga", 0.0, 0.0, 0.3781], ["Ga", 0.1667, 0.3333, 0.3781], ["Ga", 0.3333, 0.6667, 0.3781], ["Ga", 0.3333, 0.1667, 0.3781], ["Ga", 0.5, 0.5, 0.3781], ["Ga", 0.6667, 0.8333, 0.3781], ["Ga", 0.5, 0.0, 0.3781], ["Ga", 0.6667, 0.3333, 0.3781], ["Ga", 0.8333, 0.6667, 0.3781], ["Ga", 0.8333, 0.1667, 0.3781], ["N", 0.1667, 0.6667, 0.3644], ["N", 0.3333, 1.0, 0.3644], ["N", 0.1667, 0.1667, 0.3644], ["N", 0.3333, 0.5, 0.3644], ["N", 0.5, 0.8333, 0.3644], ["N", 0.5, 0.3333, 0.3644], ["N", 0.6667, 0.6667, 0.3644], ["N", 0.8333, 1.0, 0.3644], ["N", 0.6667, 0.1667, 0.3644], ["N", 0.8333, 0.5, 0.3644], ["N", 0.0, 0.8333, 0.3644], ["N", 1.0, 0.3333, 0.3644], ["H", 0.3333, 1.0, 0.3426], ["H", 0.1667, 0.1667, 0.3426], ["H", 0.3333, 0.5, 0.3426], ["H", 0.5, 0.8333, 0.3426], ["H", 0.6667, 0.6667, 0.3426], ["H", 0.6667, 0.1667, 0.3426], ["H", 0.8333, 0.5, 0.3426], ["H", 0.0, 0.8333, 0.3426], ["H", 1.0, 0.3333, 0.3426], ["Ga", 0.9979, 0.5007, 0.0022], ["Ga", 0.1654, 0.8363, 0.0016], ["Ga", 0.0028, 0.0036, 0.9995], ["Ga", 0.1686, 0.338, 0.9965], ["Ga", 0.3307, 0.6713, 0.0029], ["Ga", 0.34, 0.1707, 0.9978], ["Ga", 0.5022, 0.5015, 0.9985], ["Ga", 0.662, 0.833, 0.9983], ["Ga", 0.4988, 0.9993, 0.0091], ["Ga", 0.6675, 0.3437, 0.0019], ["Ga", 0.8359, 0.6766, 0.0002], ["Ga", 0.8325, 0.1665, 0.9964], ["N", 0.1638, 0.6698, 0.0155], ["N", 0.3325, 0.0017, 0.0145], ["N", 0.1714, 0.172, 0.0121], ["N", 0.334, 0.5031, 0.0128], ["N", 0.5005, 0.8344, 0.0159], ["N", 0.4984, 0.3362, 0.0145], ["N", 0.666, 0.6699, 0.0135], ["N", 0.8321, 0.0011, 0.0121], ["N", 0.6674, 0.1704, 0.013], ["N", 0.835, 0.5083, 0.0146], ["N", 0.0024, 0.8393, 0.0148], ["N", 0.9983, 0.3308, 0.0126], ["Ga", 0.1659, 0.667, 0.0564], ["Ga", 0.3309, 0.0006, 0.0565], ["Ga", 0.1675, 0.168, 0.0542], ["Ga", 0.3332, 0.4987, 0.0547], ["Ga", 0.5008, 0.8315, 0.0571], ["Ga", 0.4988, 0.3339, 0.0555], ["Ga", 0.6662, 0.6667, 0.055], ["Ga", 0.8332, 0.0001, 0.0543], ["Ga", 0.6699, 0.1696, 0.056], ["Ga", 0.834, 0.5022, 0.0559], ["Ga", 0.9995, 0.834, 0.0559], ["Ga", 0.0005, 0.3321, 0.0546], ["N", 0.0, 0.5, 0.0693], ["N", 0.1667, 0.8333, 0.0693], ["N", 0.0, 0.0, 0.0693], ["N", 0.1667, 0.3333, 0.0693], ["N", 0.3333, 0.6667, 0.0693], ["N", 0.3333, 0.1667, 0.0693], ["N", 0.5, 0.5, 0.0693], ["N", 0.6667, 0.8333, 0.0693], ["N", 0.5, 0.0, 0.0693], ["N", 0.6667, 0.3333, 0.0693], ["N", 0.8333, 0.6667, 0.0693], ["N", 0.8333, 0.1667, 0.0693], ["Ga", 0.0, 0.5, 0.1112], ["Ga", 0.1667, 0.8333, 0.1112], ["Ga", 0.0, 0.0, 0.1112], ["Ga", 0.1667, 0.3333, 0.1112], ["Ga", 0.3333, 0.6667, 0.1112], ["Ga", 0.3333, 0.1667, 0.1112], ["Ga", 0.5, 0.5, 0.1112], ["Ga", 0.6667, 0.8333, 0.1112], ["Ga", 0.5, 0.0, 0.1112], ["Ga", 0.6667, 0.3333, 0.1112], ["Ga", 0.8333, 0.6667, 0.1112], ["Ga", 0.8333, 0.1667, 0.1112], ["N", 0.1667, 0.6667, 0.1249], ["N", 0.3333, 1.0, 0.1249], ["N", 0.1667, 0.1667, 0.1249], ["N", 0.3333, 0.5, 0.1249], ["N", 0.5, 0.8333, 0.1249], ["N", 0.5, 0.3333, 0.1249], ["N", 0.6667, 0.6667, 0.1249], ["N", 0.8333, 1.0, 0.1249], ["N", 0.6667, 0.1667, 0.1249], ["N", 0.8333, 0.5, 0.1249], ["N", 0.0, 0.8333, 0.1249], ["N", 1.0, 0.3333, 0.1249], ["Ga", 0.1667, 0.6667, 0.1667], ["Ga", 0.3333, 1.0, 0.1667], ["Ga", 0.1667, 0.1667, 0.1667], ["Ga", 0.3333, 0.5, 0.1667], ["Ga", 0.5, 0.8333, 0.1667], ["Ga", 0.5, 0.3333, 0.1667], ["Ga", 0.6667, 0.6667, 0.1667], ["Ga", 0.8333, 1.0, 0.1667], ["Ga", 0.6667, 0.1667, 0.1667], ["Ga", 0.8333, 0.5, 0.1667], ["Ga", 0.0, 0.8333, 0.1667], ["Ga", 1.0, 0.3333, 0.1667], ["N", 0.0, 0.5, 0.1804], ["N", 0.1667, 0.8333, 0.1804], ["N", 0.0, 0.0, 0.1804], ["N", 0.1667, 0.3333, 0.1804], ["N", 0.3333, 0.6667, 0.1804], ["N", 0.3333, 0.1667, 0.1804], ["N", 0.5, 0.5, 0.1804], ["N", 0.6667, 0.8333, 0.1804], ["N", 0.5, 0.0, 0.1804], ["N", 0.6667, 0.3333, 0.1804], ["N", 0.8333, 0.6667, 0.1804], ["N", 0.8333, 0.1667, 0.1804], ["Ga", 0.0, 0.5, 0.2223], ["Ga", 0.1667, 0.8333, 0.2223], ["Ga", 0.0, 0.0, 0.2223], ["Ga", 0.1667, 0.3333, 0.2223], ["Ga", 0.3333, 0.6667, 0.2223], ["Ga", 0.3333, 0.1667, 0.2223], ["Ga", 0.5, 0.5, 0.2223], ["Ga", 0.6667, 0.8333, 0.2223], ["Ga", 0.5, 0.0, 0.2223], ["Ga", 0.6667, 0.3333, 0.2223], ["Ga", 0.8333, 0.6667, 0.2223], ["Ga", 0.8333, 0.1667, 0.2223], ["N", 0.1667, 0.6667, 0.236], ["N", 0.3333, 1.0, 0.236], ["N", 0.1667, 0.1667, 0.236], ["N", 0.3333, 0.5, 0.236], ["N", 0.5, 0.8333, 0.236], ["N", 0.5, 0.3333, 0.236], ["N", 0.6667, 0.6667, 0.236], ["N", 0.8333, 1.0, 0.236], ["N", 0.6667, 0.1667, 0.236], ["N", 0.8333, 0.5, 0.236], ["N", 0.0, 0.8333, 0.236], ["N", 1.0, 0.3333, 0.236], ["H", 0.3333, 1.0, 0.2578], ["H", 0.1667, 0.1667, 0.2578], ["H", 0.3333, 0.5, 0.2578], ["H", 0.5, 0.8333, 0.2578], ["H", 0.6667, 0.6667, 0.2578], ["H", 0.6667, 0.1667, 0.2578], ["H", 0.8333, 0.5, 0.2578], ["H", 0.0, 0.8333, 0.2578], ["H", 1.0, 0.3333, 0.2578], ["O", 0.1577, 0.8315, 0.9613], ["O", 0.6803, 0.9767, 0.8855], ["La", 0.8851, 0.1495, 0.8601], ["Ga", 0.8557, 0.0753, 0.7234], ["La", 0.3125, 0.026, 0.6808], ["La", 0.6758, 0.1568, 0.6714], ["O", 0.1418, 0.3003, 0.8395], ["O", 0.7335, 0.9229, 0.6994], ["Ga", 0.0986, 0.2165, 0.8033], ["Ga", 0.4218, 0.8431, 0.8001], ["La", 0.1855, 0.2408, 0.7305], ["O", 0.67, 0.3133, 0.6377], ["O", 0.7156, 0.2069, 0.8417], ["O", 0.9865, 0.6723, 0.9183], ["O", 0.1554, 0.2963, 0.6359], ["O", 0.4082, 0.7487, 0.8627], ["O", 0.4819, 0.1621, 0.8984], ["O", 0.5184, 0.237, 0.6884], ["O", 0.6744, 0.3604, 0.9635], ["La", 0.8947, 0.7806, 0.7298], ["La", 0.4769, 0.9896, 0.8646], ["O", 0.3431, 0.3475, 0.8941], ["O", 0.291, 0.3551, 0.6893], ["Ga", 0.9063, 0.575, 0.7871], ["Ga", 0.5539, 0.602, 0.7365], ["Ga", 0.3192, 0.3269, 0.6526], ["O", 0.6734, 0.5721, 0.7124], ["O", 0.1752, 0.3424, 0.9569], ["O", 0.817, 0.4365, 0.7568], ["O", 0.8077, 0.1568, 0.9571], ["O", 0.6476, 0.707, 0.9095], ["O", 0.0452, 0.6733, 0.8563], ["La", 0.8242, 0.4432, 0.8609], ["La", 0.0745, 0.9116, 0.8567], ["Ga", 0.0114, 0.8338, 0.9404], ["O", 0.5053, 0.9856, 0.6416], ["O", 0.0483, 0.541, 0.7972], ["O", 0.9568, 0.0248, 0.7475], ["La", 0.0224, 0.6866, 0.6667], ["Ga", 0.1569, 0.6711, 0.9487], ["O", 0.6203, 0.8307, 0.9606], ["O", 0.8465, 0.7154, 0.9614], ["O", 0.438, 0.5152, 0.839], ["O", 0.9516, 0.7568, 0.7786], ["O", 0.511, 0.2033, 0.7815], ["La", 0.0697, 0.3848, 0.6702], ["La", 0.7224, 0.5336, 0.9293], ["O", 0.9986, 0.3959, 0.8713], ["O", 0.612, 0.9524, 0.7937], ["La", 0.5209, 0.4077, 0.8056], ["O", 0.1878, 0.3425, 0.7751], ["O", 0.3535, 0.656, 0.801], ["O", 0.9071, 0.1467, 0.8055], ["La", 0.2144, 0.5721, 0.7603], ["La", 0.4827, 0.7711, 0.6691], ["O", 0.3394, 0.8417, 0.7635], ["La", 0.2002, 0.1725, 0.9305], ["O", 0.3022, 0.6309, 0.6418], ["O", 0.3432, 0.927, 0.821], ["O", 0.3206, 0.1687, 0.6404], ["La", 0.2004, 0.5713, 0.8402], ["La", 0.8039, 0.951, 0.9276], ["La", 0.8945, 0.9736, 0.6613], ["O", 0.476, 0.4348, 0.7565], ["Ga", 0.9243, 0.4679, 0.7239], ["O", 0.9847, 0.1691, 0.6952], ["O", 0.1879, 0.8594, 0.6406], ["O", 0.4802, 0.4818, 0.6389], ["La", 0.55, 0.8939, 0.7399], ["La", 0.7369, 0.2108, 0.7921], ["O", 0.0714, 0.4311, 0.7224], ["O", 0.7542, 0.4816, 0.8118], ["O", 0.025, 0.8985, 0.6877], ["O", 0.0162, 0.6607, 0.7179], ["La", 0.5662, 0.3046, 0.735], ["O", 0.6818, 0.7582, 0.7573], ["O", 0.5142, 0.507, 0.9594], ["O", 0.3643, 0.1553, 0.9598], ["O", 0.999, 0.5015, 0.6391], ["O", 0.6754, 0.8317, 0.6401], ["O", 0.1117, 0.0542, 0.8066], ["O", 0.013, 0.9974, 0.9602], ["La", 0.8395, 0.9087, 0.7937], ["O", 0.4603, 0.9412, 0.698], ["O", 0.8564, 0.1636, 0.6413], ["O", 0.7401, 0.1338, 0.7387], ["O", 0.836, 0.6715, 0.6406], ["Ga", 0.4857, 0.307, 0.8807], ["O", 0.0108, 0.5126, 0.9635], ["La", 0.5976, 0.1655, 0.9391], ["La", 0.9875, 0.3605, 0.9245], ["Ga", 0.3084, 0.3502, 0.8553], ["O", 0.248, 0.902, 0.8843], ["O", 0.7719, 0.3442, 0.9109], ["La", 0.6088, 0.7288, 0.8632], ["O", 0.2008, 0.6227, 0.913], ["O", 0.4303, 0.656, 0.7232], ["O", 0.8232, 0.3968, 0.691], ["O", 0.0215, 0.9325, 0.9066], ["O", 0.9854, 0.165, 0.9059], ["O", 0.6419, 0.4776, 0.8781], ["O", 0.303, 0.1138, 0.7334], ["Ga", 0.131, 0.7179, 0.8922], ["La", 0.6544, 0.4702, 0.6662], ["O", 0.8462, 0.8781, 0.8436], ["La", 0.2704, 0.0045, 0.7792], ["La", 0.4357, 0.6242, 0.9343], ["O", 0.3917, 0.2418, 0.845], ["O", 0.3235, 0.7031, 0.9648]]}, "definitions": "The barrier for holes is the channel's valence edge less the insulator's, and that for electrons is the insulator's conduction edge less the channel's. By our own rule, the glass's valence edge passes over one filled level for every 20 anions, which in oxides usually puts it 0.2 to 0.7 eV under the highest, and with nitrogen can put it further. Its conduction edge passes over up to as many empty levels that are spread over fewer than ten atoms.", "run_times": ["r²SCAN and HSE06 on the channel's crystal (4 atoms): 11 s on 16 vCPUs (Intel Xeon).", "melt, quench and vibrations of the glass with PET-MAD, 6 runs (100 atoms): 1,603 to 2,159 s each on 4 vCPUs (AMD EPYC).", "r²SCAN relaxation of the glass in the DFT code, 6 runs (100 atoms): 119 to 457 s each on 16 vCPUs (AMD EPYC, Intel Xeon).", "levels of the glass in the DFT code, once with HSE06 and twice with dielectric-dependent PBE0, 6 runs (100 atoms): 349 to 1,596 s each on 16 vCPUs (AMD EPYC, Intel Xeon).", "melt and quench of the insulator on the channel with PET-MAD, 10 runs (277 atoms): 1,409 to 2,857 s each on 16 vCPUs (AMD EPYC).", "r²SCAN relaxation of the stack in the DFT code, 10 runs (367 atoms): 384 to 1,024 s each on 16 vCPUs (AMD EPYC, Intel Xeon)."]}